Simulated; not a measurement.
{"formula": "K3TcO4", "space_group": "Pmn2_1", "property": "effective masses", "method": {"name": "r²SCAN without spin–orbit coupling or phonons, as the bare bands' conductivity masses, averaged over each edge's carriers at 300 K", "program": "The DFT code and BoltzTraP2 26.3.1"}, "notes": ["A carrier's mass is the harmonic mean over directions.", "The distance to the next band is the least at one k-point, among the states within 0.1 eV of the edge.", "A density-of-states mass gives the effective density of states at 300 K, and can lie under the conductivity mass where a band isn't parabolic.", "Coordinates of k are in the reciprocal axes of the conventional cell.", "The remaining notes are on the crystal's structure and ground state.", "The gap in r²SCAN is typically 20 to 30% too narrow, by our tests."], "caution": "Some of these results are doubtful; see the notes after them.", "structure": {"cell": {"a": 8.824, "b": 6.158, "c": 5.668}, "sites": [["K", "2a", 0, 0.1989, 0], ["K", "4b", 0.2446, 0.309, 0.4721], ["Tc", "2a", 0, 0.7879, 0.4357], ["O", "2a", 0, 0.0781, 0.4754], ["O", "2a", 0, 0.59, 0.2], ["O", "4b", 0.1955, 0.7428, 0.5205]], "relaxed_in": "r²SCAN", "starting_structure": "a calculated one from the Alexandria database"}, "values": {"electron_mass_mₑ": 9.7, "electron_masses_by_direction_mₑ": {"along b": 5.4, "along a": 13, "along c": 20}, "electron_density_of_states_mass_mₑ": 12, "effective_density_of_conduction_states_at_300_K_per_cm3": 1.1e+21, "conduction_bottom_at": "near k = (0.01, 0.5, 0.31)", "distance_to_the_next_conduction_band_eV": 0.0, "hole_mass_mₑ": 5.8, "hole_masses_by_direction_mₑ": {"along a": 4.8, "along c": 4.9, "along b": 9.5}, "hole_density_of_states_mass_mₑ": 5.1, "effective_density_of_valence_states_at_300_K_per_cm3": 2.9e+20, "valence_top_at": "Γ", "distance_to_the_next_valence_band_eV": 0.04}, "ground_state": {"method": "r²SCAN", "program": "dft", "energy_above_hull_meV_per_atom": 13, "magnetic_order": "none"}, "notes_on_the_results": {"notes": ["The gap of these bands, 1.21 eV, is well under HSE06's with spin–orbit coupling, 2.40, so their edges may be other states than the real ones, or have other shapes.", "The remaining notes are on the crystal's structure and ground state.", "Another structure of this formula, one built by analogy with a form of K₃MnO₄, in space group I-42m, lies 6 meV per atom below the crystal."], "on_the_method": {"known_error": "We have no test on bands as narrow as its electrons' and holes', whose masses depend strongly on the functional, and whose real carriers often hop as small polarons."}}, "run_times": {"this_property": ["r²SCAN single point with band energies, 4 runs (16 atoms, 36 k-points): from 10 s (bands at 42 k-points) to 30 s (bands at 320 k-points) on 16 vCPUs (AMD EPYC), summing to 90 s.", "r²SCAN single point with band energies, 2 runs (16 atoms, 36 k-points): 11 s (bands at 1 k-point) and 29 s (bands at 35 k-points) on 4 vCPUs.", "BoltzTraP2, band interpolation and Boltzmann transport (16 atoms, 8 bands, 273 irreducible k-points): 5 s on 4 vCPUs (AMD EPYC).", "Together these used 27 vCPU-minutes."]}}